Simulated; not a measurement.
{"formula": "La2Pt2In", "space_group": "P4/mbm", "property": "optical response and colour of a metal", "method": {"name": "r²SCAN", "program": "dft", "known_error": "In our tests on 21 metals, its reflectance near 633 nm missed the measured one by 4 percentage points in the median, but by 19 to 28 in copper, TiN and AuAl₂, and in an earlier test by 38 in VN."}, "notes": ["The spectrum is that of independent particles, without local fields or spin–orbit coupling. The free electrons' damping isn't calculated, but taken as 0.1 eV. The transitions between bands are smeared by 0.1 eV, and their lifetimes, which would smooth peaks and dips, are left out.", "A reflectance is a flat surface's at normal incidence, and the colour is that of its mirror reflection in daylight. They and ε are means over polarisations. The film is free-standing and has that mean ε, and the sunlight is AM1.5G. The sphere is far smaller than the wavelength, and a value for a range is a mean over photon energy. The dip is the lowest clear local minimum from 390 to 750 nm, and its place is only rough.", "r²SCAN misplaces the f levels of La, so the transitions from or to them are unreliable.", "The lowest plasmon is taken as the first energy at which ε₁ rises through zero with an ε₂ under 2, or under 5 if that zero is sharp. The strongest peak of energy loss can lie far higher. Over 8 eV ε₁ often grazes zero, so the plasmon can be many eV wide, and another zero could have counted. Its energy hasn't been tested against measurement."], "caution": "The crystal's structure or ground state is in some doubt; see the notes after the results.", "structure": {"cell": {"a": 7.94, "c": 3.931}, "sites": [["La", "4g", 0.1738, 0.6738, 0], ["Pt", "4h", 0.3698, 0.8698, 0.5], ["In", "2b", 0, 0, 0.5]], "relaxed_in": "r²SCAN", "starting_structure": "a calculated one from the Alexandria database"}, "values": {"unscreened_plasma_energy_of_free_electrons_eV": 3.81, "least_unscreened_plasma_energy_over_polarisations_eV": 3.66, "polarisation_of_plasmon_and_onset": "along c", "lowest_plasmon_eV": 10.66, "interband_onset_eV": null, "reflectance_percent": {"450 nm": 43, "550 nm": 46, "633 nm": 48, "650 nm": 48}, "permittivity_at_633_nm": {"ε1": -0.23, "ε2": 15}, "dip_in_reflectance": {"wavelength_nm": 480, "reflectance_percent": 42}, "interband_ε2": {"0.5 eV": 85, "0.75 eV": 55, "1 eV": 31, "1.25 eV": 17, "1.5 eV": 16, "2 eV": 14, "3 eV": 14, "5 eV": 7.7}, "plasmonic_quality_−ε1/ε2_at_633_nm": 0.02, "colour_CIELAB": {"L*": 73, "a*": 2, "b*": 2, "C*": 3}, "sunlight_absorbed_by_an_opaque_piece_percent": 43, "daylight_through_a_10_nm_film_percent": 34, "width_of_hyperbolic_range_eV": 0.0, "absorption_of_a_small_sphere_in_water_um2_per_um3": {"400 to 700 nm": 17, "700 to 1350 nm": 7.5}, "mean_interband_ε2_from_800_to_2500_nm": 37}, "ground_state": {"method": "r²SCAN", "program": "dft", "energy_above_hull_meV_per_atom": 10, "magnetic_order": "none"}, "notes_on_the_results": {"notes": ["The free electrons' plasma energy is 3.81 eV (3.7 across c and 4.1 along c). The plasmon is given for light polarised along c, where the crystal conducts best. That polarisation's ε₁ first rises through zero at 1.95 eV, but with an ε₂ of 8.6 that is too damped to count as a plasmon. The lowest zero that is sharp, or has little loss, is the plasmon at 10.66 eV.", "Up to 8 eV, the mean ε₂ of the transitions between bands has a local peak of 14 at 2.9 eV. For light polarised along c, the ε₂ of the transitions between bands is already over 1 at 0.3 eV, the lowest energy that is looked at, so no onset is given. A clear window, in which it stays under 1 just above the plasmon, is looked for only where the plasmon lies under 5 eV.", "At 633 nm, by axis, ε is −0.39 + 18i across c and 0.09 + 8.6i along c. Depending on the polarisation, it reflects 52% across c and 39% along c, a contrast of 13 points.", "The absorption of a small sphere of it in water has no strong, clear peak between 0.5 and 5 eV, but rises to 68 μm² per μm³ by 5 eV. The sphere's plasmon needs ε₁ near −3.5 and a small ε₂.", "From 1.96 eV to 2.47 eV, ε₁ is negative for one polarisation and positive for another, and that is the widest of several such stretches. But to count as hyperbolic it has to be larger in size than ε₂ in both, and no such range is 0.05 eV wide. Within that stretch it comes nearest at 2.20 eV, where ε is −3.2 + 15i across c and 4.9 + 7.9i along c.", "The remaining notes are on the crystal's structure and ground state.", "Learned potentials relaxed some other structures of this formula and put them higher, and DFT didn't calculate them, so one may still be lower."]}, "run_times": {"this_property": ["r²SCAN single point with independent-particle optics (10 atoms, 224 k-points, 112-point k-mesh for the optics, 211 bands, k·p interpolation between the k-points): 2.2 min on 4 vCPUs (AMD EPYC)."]}}